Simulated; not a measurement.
{"film": "amorphous In–Ga–Zn oxide (In:Ga:Zn = 3:1:2)", "defect": "an oxygen vacancy", "method": "Plane-wave PAW DFT in VASP 6.6.1, with the potentials In_d, Ga_d_GW, Zn, O and H, at 450 eV, in a periodic amorphous cell of about 72 metal atoms, made self-consistent at the one k-point (¼, ¼, ¼). Each run begins with a rough one in PBEsol, which in a charged cell gives a BRMIX warning, as it starts from neutral atoms. Every run is a single point at a structure that r²SCAN relaxed in our DFT code, in a cell that a learned potential had quenched. A defect's structure is a minimum from a search about one site. It needn't be the lowest there, nor its charge the stable one. The cell has one defect for about 100 O, and a uniform background cancels any charge. Its O are matched to the perfect film's by the least movement, which also names any vacant site, and a distance from the defect is from the nearest of that site and its H. The O K edge is the absorption of X-rays by one O's 1s electron, in the dipole approximation, as the mean of three polarisations. The cell is made self-consistent, without spin, with a whole 1s electron or half of one taken from that O and from the cell, in the meta-GGA r²SCAN or LAK. With that density held, the empty levels are found at four special k-points. A line's energy is its level, plus the cost in total energy of the whole hole in the same functional, plus one constant for each method, which puts crystalline ZnO's highest peak at 537.6 eV, the median of seven published spectra, which span 1.1 eV. Lines are Gaussians, 1 eV wide at half height, and there are no vibrations or excitations of a second electron. Everything is for 528 to 548 eV. The edge is where the cross-section first reaches 0.25 Mb, the mean energy is weighted by it, and a peak is a maximum that stands out by 3% of the highest. An initial-state shift is the depth of r²SCAN's 1s level with no hole, less the mean in the perfect cell. For that, the levels of the half of the atoms that lie furthest from the defect are aligned with the perfect cell's. The O is the hydroxyl's, or at a vacancy the one within 4 Å whose level the vacancy changes most, up or down. It's compared with the O at the same site of the perfect film. A film's spectrum would be the mean over all its O. The initial-state shifts aren't corrected for the charged defect's periodic images or background. In, Ga and Zn count as bonded to O within 2.65, 2.35 and 2.5 Å, and to H within 2.45, 2.2 and 2.25, and H to O within 1.3.", "film's_making": "The film is modelled by 7 cubic, periodic and stoichiometric cells of 168 atoms, with no surface and no hydrogen of their own. A learned potential cooled each from a melt, at 10 K/ps from 1,900 to 700 K, at no pressure. 1 more of this film's cells was dropped for beginning to crystallise. r²SCAN relaxed the cells to zero pressure, though a cube keeps a shear stress of about 1 GPa, and aged them: it put a vacancy (neutral, and +2) or a proton at each O, or a hydride beside each metal atom, relaxed, undid that and relaxed again, and kept any form that was over 0.04 eV lower with no O–O or metal–metal bond. A wider search can still find lower ones. A sputtered or ALD film isn't made so, and its structure may differ.", "known_errors": "At three sites in r²SCAN with a whole hole, a 3×3×3 mesh in place of the four k-points changed the cross-section by 1% on average, and moved the edge and peaks by at most 0.1 eV, though a faint peak can come or go. No larger cell was tried, and no second code has repeated a spectrum.", "lab_check": "Six measured peaks of crystalline β-Ga₂O₃, In₂O₃ and Mg(OH)₂ were compared with our nearest ones. On the scale that we had fixed beforehand, from the highest peaks of ZnO and MgO, r²SCAN's with a whole hole were 1.0 eV off on average, or 30% of the peaks' spacing, which misses our bar of 15%. That matched different peaks of MgO, so after seeing the spectra we set the scale here on ZnO alone. On it the miss is 0.5 eV (15%) with a whole hole in either functional, which is no fresh test. Half a hole does as well on the oxides, but gives no separate first peak in the hydroxide. The heights weren't checked, and we found no measured spectrum of a film like these or of a defect.", "series": "O K edges: oxygen vacancies in amorphous In–Ga–Zn oxide (In:Ga:Zn = 3:1:2)", "cell": {"name": "cell 1, site 154", "atoms_with_no_defect": "In36 Ga12 Zn24 O96", "side_Å": 12.97, "film's_density_g/cm³": 6.19}, "charge": "+2", "metals_about_the_vacant_site_in_the_perfect_film": "InGaZn2", "atoms_within_4_Å_of_the_defect_or_described_below,_by_their_numbers_in_this_cell,_xyz_in_Å": "the vacant site: 0.00 0.00 0.00; Zn 68: -1.57 1.55 -0.55; In 17: 1.35 -0.76 -2.15; Zn 52: -1.92 -1.50 1.11; O 76: -0.46 -2.70 0.86; O 74: -0.48 1.77 2.22; Ga 41: 1.32 1.49 2.10; O 89: 1.35 1.41 -2.15; O 96: 2.82 -0.29 -0.63; O 83: -2.58 -1.51 -0.80; O 161: 2.02 2.29 0.60; O 105: -1.69 1.22 -2.36; Ga 47: 2.71 1.56 -0.89; O 144: 1.92 -0.14 2.63; O 110: 1.18 -2.73 -1.37; O 112: -0.57 -1.45 -3.00; O 128: -0.84 3.31 -0.18; In 10: -1.02 -2.97 -1.43; O 160: -2.73 -0.18 2.30; Zn 54: 1.35 -3.35 0.46; In 5: 3.32 -1.09 1.32; O 109: -3.41 1.97 -0.05; In 4: -2.49 -0.52 -3.06", "about_this_form": ["The perfect film here is a lower form of the cell, to which the search for this defect led."], "O": "atom 96", "is": "the most changed O within 4 Å", "neighbours_(and_how_many_O_each_metal_has)": "Ga at 1.87 Å (4 O), In at 2.17 Å (5 O), In at 2.17 Å (5 O)", "from_the_defect_Å": 2.91, "in_the_perfect_film": "Ga at 1.84 Å (4 O), Zn at 1.96 Å (4 O), In at 2.16 Å (6 O)", "moved_from_there_Å": 0.48, "initial-state_shift_in_r²SCAN_eV": 0.22, "of_which_the_change_from_the_perfect_film_eV": 0.38, "absorption_in_the_perfect_film": {"cross-section_in_Mb_at_every_0.5_eV_from_528_eV": {"r²SCAN, whole hole": "0.00 0.00 0.00 0.00 0.00 0.01 0.05 0.14 0.36 0.62 0.74 0.73 0.72 0.68 0.61 0.67 0.80 0.90 0.99 1.03 0.96 0.87 0.78 0.65 0.56 0.48 0.42 0.38 0.38 0.37 0.33 0.29 0.29 0.29 0.31 0.35 0.38 0.38 0.37 0.37 0.35", "r²SCAN, half a hole": "0.00 0.00 0.00 0.00 0.02 0.04 0.10 0.22 0.40 0.57 0.66 0.67 0.68 0.65 0.65 0.72 0.80 0.88 1.02 1.11 1.17 1.18 1.07 0.91 0.79 0.69 0.60 0.56 0.54 0.47 0.39 0.35 0.34 0.35 0.38 0.42 0.44 0.44 0.44 0.41 0.40", "LAK, whole hole": "0.00 0.00 0.00 0.00 0.00 0.02 0.05 0.15 0.38 0.63 0.73 0.72 0.70 0.66 0.61 0.67 0.79 0.87 0.96 1.01 0.93 0.83 0.73 0.61 0.53 0.46 0.40 0.37 0.37 0.36 0.33 0.29 0.29 0.29 0.30 0.34 0.37 0.38 0.37 0.37 0.34"}, "peaks_in_eV_(and_Mb)": {"r²SCAN, whole hole": "533.1 (0.74), 537.4 (1.04), 546.2 (0.39)", "r²SCAN, half a hole": "533.8 (0.68), 538.3 (1.19), 546.8 (0.44)", "LAK, whole hole": "533.1 (0.74), 537.4 (1.01), 546.3 (0.38)"}, "edge_eV": {"r²SCAN, whole hole": 531.78, "r²SCAN, half a hole": 531.59, "LAK, whole hole": 531.74}, "mean_energy_eV": {"r²SCAN, whole hole": 538.53, "r²SCAN, half a hole": 538.84, "LAK, whole hole": 538.51}}, "absorption_with_the_defect": {"cross-section_in_Mb_at_every_0.5_eV_from_528_eV": {"r²SCAN, whole hole": "0.00 0.00 0.00 0.00 0.00 0.02 0.08 0.20 0.40 0.65 0.85 0.98 1.02 0.99 0.83 0.64 0.52 0.53 0.68 0.88 0.91 0.79 0.65 0.53 0.49 0.48 0.43 0.38 0.36 0.36 0.34 0.30 0.27 0.27 0.29 0.34 0.37 0.36 0.36 0.36 0.37", "r²SCAN, half a hole": "0.00 0.00 0.00 0.00 0.02 0.05 0.14 0.27 0.42 0.59 0.78 0.94 1.01 1.03 0.95 0.76 0.64 0.66 0.82 1.03 1.09 1.02 0.85 0.72 0.69 0.63 0.56 0.51 0.49 0.46 0.39 0.34 0.32 0.33 0.37 0.41 0.41 0.40 0.40 0.40 0.40", "LAK, whole hole": "0.00 0.00 0.00 0.00 0.01 0.03 0.10 0.21 0.42 0.66 0.87 0.98 1.00 0.96 0.80 0.62 0.50 0.52 0.65 0.82 0.87 0.75 0.61 0.51 0.47 0.46 0.42 0.37 0.35 0.36 0.34 0.31 0.28 0.28 0.29 0.33 0.37 0.36 0.35 0.36 0.36"}, "peaks_in_eV_(and_Mb)": {"r²SCAN, whole hole": "534.1 (1.02), 537.8 (0.92)", "r²SCAN, half a hole": "534.4 (1.03), 537.9 (1.09)", "LAK, whole hole": "534.0 (1.00), 537.8 (0.87)"}, "edge_eV": {"r²SCAN, whole hole": 531.65, "r²SCAN, half a hole": 531.44, "LAK, whole hole": 531.61}, "mean_energy_eV": {"r²SCAN, whole hole": 538.25, "r²SCAN, half a hole": 538.45, "LAK, whole hole": 538.22}}, "change_from_the_perfect_film_eV": {"edge": {"r²SCAN, whole hole": -0.13, "r²SCAN, half a hole": -0.14, "LAK, whole hole": -0.13}, "mean energy": {"r²SCAN, whole hole": -0.29, "r²SCAN, half a hole": -0.39, "LAK, whole hole": -0.28}}, "run_times": ["r²SCAN ground state, with core levels and field gradients, in VASP, 2 runs (167 to 168 atoms): 450 to 621 s each on 16 vCPUs (Intel Xeon).", "r²SCAN single point with a core hole, and its absorption at that density, in VASP, 2 runs (167 to 168 atoms): 2,024 to 2,032 s each on 16 vCPUs (AMD EPYC).", "r²SCAN single point with half a core hole, and its absorption at that density, in VASP, 2 runs (167 to 168 atoms): 2,361 to 2,580 s each on 16 vCPUs (AMD EPYC).", "LAK single point with a core hole, and its absorption at that density, in VASP, 2 runs (167 to 168 atoms): 1,551 to 1,833 s each on 16 vCPUs (AMD EPYC, Intel Xeon).", "LAK ground state, with core levels and field gradients, in VASP, 2 runs (167 to 168 atoms): 584 to 905 s each on 16 vCPUs (AMD EPYC, Intel Xeon)."]}